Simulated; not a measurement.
{"property": "binding of a point defect to a dislocation", "host": "ZnTe", "host_structure": "zinc-blende", "dislocation": "30° Shockley partial", "burgers_vector": "1/6⟨112⟩, 2.50 Å long", "line": "⟨110⟩", "glide_plane": "{111}", "core": "Te core", "form": "a bonding that the learned potential proposed", "defect": "Cl in place of Te", "series": ["Substitutes for Te, and its vacancy, at the 30° Shockley partial (Te core) in ZnTe, by defect", "Cl in place of Te at the dislocations of ZnTe, by dislocation"], "definition": "The defect's energy in the perfect crystal less that at its best place found at the core, each over the same cell without it, so that a positive value means attraction. The defect is defined by the atoms added and removed, and may take any shape. The main value has the Fermi level at the middle of each method's own gap, and on each side the charge that HSE06 makes stable there, among those found. The cores' own bands keep their filling.", "cell": "A periodic cell of 576 atoms, 17.3 Å long along the line, has two straight dislocations of opposite sign, joined by a ribbon of intrinsic stacking fault. Each lies 21 Å from the nearest other, and the cell was strained to cancel its mean stress, except along the line. The two cores are chemically unlike, and can carry opposite charges, which shifts each one's electrostatic potential. One dislocation takes the defect.", "method": "Plane-wave PAW DFT in our DFT code, at 0 K, with no vibrations or spin–orbit coupling. Every run has a cutoff of 330 eV (the middle of its fade, and below the program's default for many elements), with our DFT code's larger frozen core for Te, and Gaussian smearing of 0.01 eV. r²SCAN relaxed the structures, at its own lattice. The values in HSE06 and a dielectric-dependent r²SCAN hybrid (12.7% exact exchange, which is 1/ε∞ in r²SCAN) are single points on those. Each supercell's energy follows our DFT code's search for lower electronic states, magnetic ones included. The reference is a perfect supercell of 576 atoms with the same length along the line. Forces are under 0.02 eV/Å, at the k-point (¼, ¼, ¼). Charged cells have Kumagai and Oba's correction, with r²SCAN's static permittivity (a mean of 10.5), and the two cells are aligned by the potential at the atoms farthest from the cores. A charge counts only where our own test finds its carriers bound to the defect, and not spread through the cell or along a core. A carrier that only a hybrid's own relaxation would trap is missed.", "search": "At the core the learned potential PET-MAD made 68 relaxations, from unlike sites and from random leaps. At each charge of the main search another learned potential relaxed 48 starts. DFT relaxed 23 structures: the lowest of those and some sites picked for their strain or bonding, and at other charges its own lowest and some with a bond opened, and some for their likeness to the crystal's best. The perfect crystal was searched likewise, with 14 in DFT.", "known_errors": "This kind of calculation missed its small check against measurements. In Si, r²SCAN binds neutral O 44% and neutral B 90% more strongly than measured, and neutral Au 53% more weakly, though measurements average over sites. A weaker check of sites, mostly against images of nitride alloys, passed with 9 of 10: in eight cases in GaN, AlN and diamond (four from one experiment) r²SCAN puts the solute on the observed side of the core, as its size alone would, and in GaN it picks the dislocation that gathers more Al, but not the one that gathers more Mg. Binding energies in other hosts, and the charge levels, are unchecked. In 15 repeats, a cell with 1.8 times the atoms changed r²SCAN's binding by 0.025 eV (3%) on average, and by up to 0.08 eV (20%) for a charged dopant in GaAs. In 5, a longer line changed it by 0.016 eV (1%) on average. In 29 random cases, two searches from different seeds, one twice as wide and neither with exchanges of atoms, gave main values within 0.05 eV in 25. For a vacancy and an interstitial in SiC they differed by 0.6 and 0.7 eV (19 and 66%). In 6 cases the energy at some charge differed by over 0.1 eV, so the other charges and the levels are less sure. On 67 bindings in 14 semiconductors, r²SCAN in VASP differed by 0.024 eV (2%) on average, and at most by 0.18 eV (43%), for Cu in InP. That leaves out five in which VASP ended in another spin state, and those in which it gave no value. In 58 tests of r²SCAN, PBEsol and RPBE on small cells, these settings gave forces within 0.5% of those at 600 eV with the default cores.", "doubts": ["A charged defect's binding here includes the electrostatic potential of a charged line, which depends on the distance to the other core, and in a real crystal on its screening."], "charge": {"at_the_core": 1, "in_the_perfect_crystal": 1}, "binding_energy_eV": {"r²SCAN": 1.32, "HSE06": 1.35, "dielectric-dependent r²SCAN hybrid": 1.38}, "agreement": "All find attraction. They span 0.06 eV, or 4% of their mean size.", "by_charge": {"+3": {"r²SCAN at the core": "3 Zn at 2.47–2.59 Å, 0.0 μB, but not stable while the clean core is neutral, so the core itself may hold these carriers", "r²SCAN in the perfect crystal": "not calculated"}, "+2": {"r²SCAN at the core": "3 Zn at 2.47–2.61 Å, 1.0 μB, but not stable while the clean core is neutral, so the core itself may hold these carriers", "r²SCAN in the perfect crystal": "not calculated"}, "+1": {"r²SCAN at the core": "2 Zn at 2.40 Å, 0.0 μB", "r²SCAN in the perfect crystal": "3 Zn at 2.60–2.62 Å, 0.0 μB", "binding_eV": {"r²SCAN": 1.32, "HSE06": 1.35}}, "0": {"r²SCAN at the core": "3 Zn at 2.42–2.99 Å, 1.0 μB, but not stable while the clean core is neutral, so the core itself may hold these carriers", "r²SCAN in the perfect crystal": "4 Zn at 2.65–2.68 Å, 1.0 μB, and metastable, as freeing carriers to a band gains 0.18 eV"}, "−1": {"r²SCAN at the core": "2 Zn at 2.37–2.39 Å, 0.0 μB, but not stable while the clean core is neutral, so the core itself may hold these carriers", "r²SCAN in the perfect crystal": "3 Zn at 2.38–2.86 Å, 0.0 μB"}, "−3": {"r²SCAN at the core": "changes the other dislocation's bonds, probably by passing carriers to it", "r²SCAN in the perfect crystal": "leaves electrons in a band"}}, "charge_levels": {"about": "Transitions between the charges that count, in eV above the perfect crystal's valence edge, so with no shallow, hydrogen-like ones. HSE06 has only the charges that r²SCAN makes stable, or nearly so, in or near its gap, at the core or in the crystal. The core's are given only within the window in which the clean core stays neutral, as judged by the clean array's bands and by opening or forming a bond to trap two carriers, with like trials of one. Here it's narrowed by a deeper trap, which separate runs found by relaxing a guest's charged form without the guest.", "r²SCAN": {"crystal's_gap": 1.8, "in_the_perfect_crystal": {"+1/−1": 1.44}, "window": [0.48, 1.64], "at_the_core": "none found", "binding_eV_with_the_Fermi_level_at_the_window's_ends": [1.32, 0.92]}, "HSE06": {"crystal's_gap": 2.24, "in_the_perfect_crystal": {"+1/−1": 1.79}, "window": [0.8, 2.08], "at_the_core": "none found", "binding_eV_with_the_Fermi_level_at_the_window's_ends": [1.35, 0.78]}}, "by_place": {"about": "r²SCAN's binding at each unlike place that it relaxed, with the charge +1 there and in the perfect crystal.", "columns": ["x from the core's middle (Å)", "y", "the clean site's volume (% over the crystal's)", "nearest atoms", "binding (eV)"], "rows": [[1.7, -0.7, -0.3, "2 Zn at 2.40 Å", 1.32], [-2.2, -0.7, -0.2, "3 Zn at 2.41–2.99 Å", 1.31], [-2.2, -0.6, 8.0, "3 Zn at 2.50–2.51 Å", 1.2], [1.7, -0.7, 9.6, "3 Zn at 2.49–2.52 Å", 1.16], [0.1, 3.2, 5.0, "2 Zn at 2.40–2.42 Å", 0.56], [-0.7, -4.2, -2.6, "3 Zn at 2.49–2.59 Å", 0.54], [-9.4, -11.1, 0.0, "3 Zn at 2.59–2.62 Å", 0.02, "between the dislocations"]]}, "structures_in_r²SCAN": {"about": "Of the main states. Atoms are given in Å from the guest, with z along the line, and at the core y normal to {111}. The crystal's nearest neighbours are 2.65 Å apart. A Löwdin charge depends on its basis, and suits only a comparison of the two places.", "clean_core": {"period_ang": 8.65, "in_8.65_ang_of_line": {"rings_of_3_4_5_or_7_atoms": {"4": 1}, "atoms_without_their_four_usual_neighbours": {"Te bonded to 3 Zn": 2}}, "shortest_and_longest_bonds_ang": {"Zn–Te": [2.56, 2.75]}, "least_and_greatest_bond_angle_deg": [84, 134]}, "at_the_core": {"ang_from_the_core's_middle": 1.9, "side": "the extra half-plane's (compressed)", "clean_site's_Voronoi_volume_percent_over_the_crystal's": -0.3, "clean_site's_neighbours": {"Zn": 4}, "electron's_potential_energy_at_the_clean_site_over_the_far_atoms'_eV": 0.58, "nearest_atoms": "2 Zn at 2.40 Å", "ang_off_its_site": 0.41, "host_atoms_that_moved_over_0.3_bonds": 1, "Lowdin_charge_e": -0.65, "moment_added_to_the_cell_muB": 0.0, "charge_correction_eV": 0.07, "atoms": ["Cl 0.00 0.00 0.00", "Zn -0.04 -2.39 0.21", "Zn 2.15 1.04 -0.22", "Zn -2.68 1.16 0.86", "Te -3.58 0.27 -1.45", "Te 3.44 0.26 1.95", "Te -0.26 0.20 3.96", "Te 1.15 -3.25 -1.99", "Te -2.53 -3.23 0.49", "Te 1.84 3.67 -0.62", "Te 3.45 0.25 -2.37", "Te 1.16 -3.28 2.35", "Zn -2.24 1.19 -3.53", "Te -1.98 3.70 1.20", "Te -0.18 0.16 -4.66", "Zn -3.75 -2.38 -1.65", "Zn -0.10 -2.34 -4.13"]}, "in_the_perfect_crystal": {"nearest_atoms": "3 Zn at 2.60–2.62 Å", "ang_off_its_site": 0.24, "host_atoms_that_moved_over_0.3_bonds": 0, "Lowdin_charge_e": -0.66, "moment_added_to_the_cell_muB": 0.0, "charge_correction_eV": 0.07, "atoms": ["Cl 0.00 0.00 0.00", "Zn -1.34 0.95 -2.01", "Zn 2.43 0.95 0.15", "Zn -0.09 -2.61 0.15", "Zn -1.57 1.11 2.73", "Te -0.08 0.06 -4.13", "Te 3.62 0.06 -1.99", "Te 1.15 -3.44 -1.99", "Te -1.34 3.57 -1.93", "Te -3.82 0.07 -1.93", "Te 2.35 3.58 0.19", "Te 3.59 0.07 2.34", "Te 1.13 -3.41 2.34", "Te -2.59 -3.41 0.20", "Te -1.36 3.65 2.36", "Te -3.89 0.06 2.36", "Te -0.09 0.06 4.56"]}}, "run_times": ["r²SCAN relaxation of the host alone in the dipole's cell, with a search for lower electronic states, in our DFT code (576 atoms): 57 s on one H100.", "a search of a defect's sites and shapes, with the learned potential PET-MAD, 2 runs (576 atoms): 179 to 403 s each on 16 vCPUs (AMD EPYC).", "r²SCAN relaxation of the defect in the dipole's cell, with a search for lower electronic states, in our DFT code, 23 runs (576 atoms): 55 to 866 s each on one H100.", "relaxations with a learned potential, and not DFT, 10 runs (576 atoms): 4 to 10 s each on one shared H100.", "r²SCAN relaxation of the host after the guest has left, in the dipole's cell, with a search for lower electronic states, in our DFT code, 9 runs (576 atoms): 55 to 68 s each on one H100.", "HSE06 single point of the defect in the dipole's cell, with a search for lower electronic states, in our DFT code, 4 runs (576 atoms): 138 to 168 s each on one H100.", "HSE06 single point of the host alone in the dipole's cell, with a search for lower electronic states, in our DFT code (576 atoms): 124 s on one H100.", "r²SCAN relaxation of carriers that the clean core traps, in the dipole's cell, with a search for lower electronic states, in our DFT code, 7 runs (576 atoms): 152 to 400 s each on one H100.", "HSE06 single point of carriers that the clean core traps, in the dipole's cell, with a search for lower electronic states, in our DFT code, 2 runs (576 atoms): 153 to 161 s each on one H100.", "dielectric-dependent r²SCAN hybrid single point of the defect in the dipole's cell, with a search for lower electronic states, in our DFT code (576 atoms): 191 s on one H100.", "dielectric-dependent r²SCAN hybrid single point of the host alone in the dipole's cell, with a search for lower electronic states, in our DFT code (576 atoms): 190 s on one H100.", "r²SCAN relaxation of the host alone in the perfect supercell, with a search for lower electronic states, in our DFT code (576 atoms): 49 s on one H100.", "r²SCAN relaxation of the defect in the perfect supercell, with a search for lower electronic states, in our DFT code, 14 runs (576 atoms): 55 to 162 s each on one H100.", "HSE06 single point of the defect in the perfect supercell, with a search for lower electronic states, in our DFT code, 2 runs (576 atoms): 139 to 142 s each on one H100.", "HSE06 single point of the host alone in the perfect supercell, with a search for lower electronic states, in our DFT code (576 atoms): 127 s on one H100.", "dielectric-dependent r²SCAN hybrid single point of the defect in the perfect supercell, with a search for lower electronic states, in our DFT code (576 atoms): 191 s on one H100.", "dielectric-dependent r²SCAN hybrid single point of the host alone in the perfect supercell, with a search for lower electronic states, in our DFT code (576 atoms): 191 s on one H100."]}